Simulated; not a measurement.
{"formula": "La2PS", "space_group": "Pmmn", "property": "electric field gradients and quadrupole couplings", "method": {"name": "r²SCAN+rVV10", "program": "dft", "known_error": "In our tests on 74 crystals, 83 quadrupole couplings of various elements lay typically 10% from the measured ones, and within 25% four times in five, though small ones can be far off."}, "notes": ["The gradients are for atoms at rest. Vzz is the tensor's principal value of largest size. A coupling is the size of eQVzz/h, for the isotope's tabulated quadrupole moment Q (Stone, IAEA, INDC(NDS)-0833, 2021). A site's number counts its element's sites in the structure's order."], "caution": "Some of these results are doubtful; see the notes after them.", "values": {"sites": {"La1": {"Vzz_1e21_V_per_m2": -5.46, "asymmetry": 0.03, "Vzz_axis": "along b (towards a neighbouring P)", "isotope": "139La", "quadrupole_coupling_size_MHz": 27.2, "highest_NQR_line_MHz": 5.82}, "La2": {"Vzz_1e21_V_per_m2": 5.04, "asymmetry": 0.23, "Vzz_axis": "along b (towards a neighbouring S)", "isotope": "139La", "quadrupole_coupling_size_MHz": 25.1, "highest_NQR_line_MHz": 5.35}, "P": {"Vzz_1e21_V_per_m2": 0.57, "asymmetry": 0.83}, "S": {"Vzz_1e21_V_per_m2": 0.32, "asymmetry": 0.86, "isotope": "33S", "quadrupole_coupling_size_MHz": 0.539, "highest_NQR_line_MHz": 0.301}}}, "structure": {"origin_choice": 2, "cell": {"a": 4.217, "b": 5.955, "c": 8.429}, "sites": [["La", "2a", 0.25, 0.25, 0.1203], ["La", "2a", 0.25, 0.25, 0.6297], ["P", "2b", 0.25, 0.75, 0.1289], ["S", "2b", 0.25, 0.75, 0.623]], "relaxed_in": "r²SCAN+rVV10", "starting_structure": "a calculated one from the Alexandria database"}, "ground_state": {"method": "r²SCAN+rVV10", "program": "dft", "energy_above_hull_meV_per_atom": 0, "magnetic_order": "none"}, "notes_on_the_results": {"notes": ["At P and S, a coarser mesh of k-points may change the gradient by up to a quarter, or by 0.04 × 10²¹ V/m² where it is small.", "Where the asymmetry is near 1, Vzz's sign and axis say little."]}, "run_times": {"this_property": ["r²SCAN+rVV10 single point with electric field gradients, 2 runs (8 atoms): 11 s (880 k-points) and 17 s (1,820 k-points) on 16 vCPUs (AMD EPYC)."]}}